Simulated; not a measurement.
{"formula": "Ti2PdPtAl2", "space_group": "P-6m2", "property": "electric field gradients and quadrupole couplings", "method": {"name": "r²SCAN", "program": "our DFT code", "known_error": "These runs use our DFT code's usual PAW data, as the ground state did."}, "notes": ["The gradients are for atoms at rest. Vzz is the tensor's principal value of largest size. A coupling is the size of eQVzz/h, for the isotope's tabulated quadrupole moment Q (Stone, IAEA, INDC(NDS)-0833, 2021). A site's number counts its element's sites in the structure's order.", "Spin–orbit coupling is left out, which can move the gradients at and beside Pt. In our tests it moved some heavy elements' by next to nothing, and Bi's in Bi₂Se₃ by over half.", "At Ti, Pd, Al1 and Al2, a coarser mesh of k-points may change the gradient by up to a quarter, or by 0.04 × 10²¹ V/m² where it is small.", "We haven't compared a gradient at Pt with measurement, so the known error doesn't cover it.", "The gradients are those of the magnetic state, whose order, uneven filling of the orbitals or slight distortion can give a site a gradient or an asymmetry that the structure's symmetry forbids. Where it makes a site's atoms differ, the largest is given. An NQR line leaves out the hyperfine field of that order, which would split it.", "The remaining notes are on the crystal's structure and ground state.", "r²SCAN can give a metal moments that are too large, or that the real one lacks, and can choose the wrong order."], "values": {"sites": {"Ti": {"Vzz_1e21_V_per_m2": -4.2, "asymmetry": 0.0, "isotope": "49Ti", "quadrupole_coupling_size_MHz": 25.1, "highest_NQR_line_MHz": 5.38}, "Pd": {"Vzz_1e21_V_per_m2": 8.55, "asymmetry": 0.0, "isotope": "105Pd", "quadrupole_coupling_size_MHz": 136, "highest_NQR_line_MHz": 40.9}, "Pt": {"Vzz_1e21_V_per_m2": 20.6, "asymmetry": 0.0, "Vzz_axis": "along c (towards a neighbouring Al)"}, "Al1": {"Vzz_1e21_V_per_m2": 3.38, "asymmetry": 0.0, "isotope": "27Al", "quadrupole_coupling_size_MHz": 12.0, "highest_NQR_line_MHz": 3.6}, "Al2": {"Vzz_1e21_V_per_m2": 2.54, "asymmetry": 0.0, "isotope": "27Al", "quadrupole_coupling_size_MHz": 9.01, "highest_NQR_line_MHz": 2.7}}}, "structure": {"cell": {"a": 4.41, "c": 5.462}, "sites": [["Ti", "2g", 0, 0, 0.2553], ["Pd", "1c", "1/3", "2/3", 0], ["Pt", "1f", "2/3", "1/3", 0.5], ["Al", "1d", "1/3", "2/3", 0.5], ["Al", "1e", "2/3", "1/3", 0]], "relaxed_in": "r²SCAN", "starting_structure": "a calculated one from the Open Quantum Materials Database"}, "ground_state": {"method": "r²SCAN", "program": "our DFT code", "energy_above_hull_meV_per_atom": 5, "magnetic_order": "antiferromagnetic"}, "notes_on_the_results": {"notes": ["By Löwdin's projections in our DFT code, Pt's d orbitals hold 8.96 electrons, and dxy + dx²−y² − (dxz + dyz)/2 − dz² is −0.06, with z along the axis of Vzz. These counts move charge from anions to cations, so they compare only between sites with like neighbours, and to about 0.03 electron. A positive imbalance makes Vzz more positive, but uneven p orbitals, which aren't counted, often outweigh it.", "The gradient at Pd and Pt is what is left of large parts that cancel. In our repeats of gradients over 0.3 × 10²¹ V/m² that passed our other checks, our DFT code's and VASP's sizes differed by over a quarter at 3 of 36 sites of Pd."]}, "run_times": {"this_property": ["Our DFT code, r²SCAN single point with electric field gradients (12 atoms, 1,350 k-points, spin-polarised): 3.4 min on 4 vCPUs (Intel Xeon).", "Our DFT code, r²SCAN single point with electric field gradients on a coarser k-mesh as a check (12 atoms, 605 k-points, spin-polarised): 62 s on 4 vCPUs (Intel Xeon).", "Our DFT code, r²SCAN single point (12 atoms, 864 k-points, spin-polarised): 27 s on 16 vCPUs (AMD EPYC).", "Together these used 25 vCPU-minutes."]}}